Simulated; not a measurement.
{"material": "amorphous SiO₂/largely crystalline HfO₂ with an oxide layer of 50% Gd and 50% Ho", "family": "dipole layers between amorphous silica and largely crystalline hafnia", "design": {"dopant": "Ho", "codopant": "Gd", "share": 50}, "added_cations_1e14_per_cm2": {"Gd": 3.63, "Ho": 3.63}, "method": "Learned potentials made this structure. NEP89 quenched the two films, and PET-MAD relaxed them, and then, with every mass set to 25 u, melted the middle of the stack at 5000 K, held it at 3200 K for 4.5 ps, cooled it to 1400 K in 9 ps and then to 100 K, and relaxed it. r²SCAN in VASP at 420 eV (PAW, Γ point, dipole correction) then relaxed it for up to 12 steps, towards 0.12 eV/Å. Atoms tagged 0 stayed where the potentials put them, and those tagged 2 moved as one body. A threshold shift is the vacuum step of a blank, which is the same stack with a layer of HfO₂, less this stack's. The learned potential is poor for open 4f shells, so it melted Y in place of Gd, and only the DFT relaxation tells the two apart. There Gd is trivalent, with its 4f electrons held in the core, so their levels are left out of the gap. The learned potential is poor for open 4f shells, so it melted Y in place of Ho, and only the DFT relaxation tells the two apart. There Ho is trivalent, with its 4f electrons held in the core, so their levels are left out of the gap. Our DFT code has no PAW file of Eu, Gd or Yb with 4f in the core, so VASP calculated these cells. The undoped ones are our DFT code's.", "check_against_measurements": "This method missed its check: for six elements, differences between mean shifts were 0.32 V off, where 0.25 was allowed and predicting no change gives 0.44. That supports a large change's direction, and not its size. The other quantities are unchecked. Measured with Gd alone, in other stacks: about −0.35 V from a cap of unknown dose, though +0.11 V without the gate's silicon overlayer (Caraveo-Frescas et al., Applied Physics Letters, 2012). No measured shift was compared for Ho.", "limits": "There is no silicon channel, gate metal or fixed charge, and the layer was put at the interface by hand. The potentials have no explicit long-range electrostatics. PET-MAD's energies favour large dipoles more than r²SCAN's do, so it probably exaggerates differences between layers. The slab's free faces can set its gap. The melt's height is fixed by an assumed volume for each oxide, which the added thickness mostly repeats.", "note": "This is one small glass. Its step scatters from glass to glass by 0.6 to 1.2 V, depending on the layer, so only the mean of many is a prediction. A state's shares are of its weight inside VASP's PAW spheres, and another division would give other shares.", "caution": "Some of these results are doubtful; see the notes after them.", "zero_of_the_shifts": "The blank only adds HfO₂ to HfO₂, which should shift nothing, yet its vacuum step lies 0.26 ± 0.05 V from that of the stack with no layer, for an unknown cause. So the zero of these shifts is unsure by about that much, and those from the blank were mostly more negative than the measured ones.", "threshold_shift_of_all_cells_V": {"mean": -0.358, "standard_error": 0.07, "cells": 127, "mean_from_the_stack_with_no_layer": -0.099}, "r2SCAN": {"vacuum_step_hafnia_less_silica_eV": -0.327, "slab_gap_eV": 4.002, "highest_filled_state_shares": {"Si": 0.0, "O": 0.89, "Hf": 0.09, "Ho": 0.02, "Gd": 0.0}, "lowest_empty_state_shares": {"Si": 0.03, "O": 0.2, "Hf": 0.49, "Ho": 0.05, "Gd": 0.24}, "threshold_shift_V": -0.94, "largest_force_left_eV_per_angstrom": 0.287, "dopants": {"Gd": {"effective_coordination_number": 5.02, "oxygen_bond_angstrom": 2.263, "share_of_its_oxygens_on_Si": 0.55, "share_of_its_oxygens_on_Hf": 0.65}, "Ho": {"effective_coordination_number": 5.45, "oxygen_bond_angstrom": 2.267, "share_of_its_oxygens_on_Si": 0.36, "share_of_its_oxygens_on_Hf": 0.77}}, "Si_O_Si_bridges": 40, "oxygens_on_one_Si": 16, "O_O_bonds": 0}, "structure_from_the_learned_potentials": {"cell_angstrom": [10.5, 10.5, 29.0], "elements": "Si O Si O O O O O O Si O O Si O O O Si O O O Si O O O Si O O O O O Si O Si Si Si Si Si Si O O O O O Si Si O O O Si O O Si O Si Si O O Si O Si O O O O Si O O O O O Si O O O O Hf O O O O Hf O O Hf O Hf Hf O O O O O Hf O Hf O Hf O Hf Hf Hf O Hf O Hf O Hf O Hf O O Hf O O Hf O Hf O O O O O O Hf Hf Hf Hf O O O O Hf O O O O O O O O O Hf O O O O Ho Gd O O O Ho O Ho Ho O O O O O Gd Gd O Gd", "tags": "11010110011110111000000011111010111100011100100100101001100110111001000112222112122212121111211211121212221122211211221112111221122222221111221211111111111111111111", "positions_angstrom": [[9.801, 5.592, 13.995], [1.819, 6.257, 17.324], [9.562, 9.841, 6.381], [0.529, 7.893, 11.062], [8.583, 8.67, 5.773], [9.603, 3.166, 11.255], [2.323, 10.277, 15.743], [3.155, 3.699, 7.936], [9.185, 4.072, 5.676], [3.338, 6.401, 16.68], [4.987, 1.288, 11.527], [10.257, 10.422, 11.884], [8.082, 7.786, 9.491], [2.905, 9.26, 7.669], [3.351, 1.012, 9.423], [7.586, 4.784, 11.584], [2.723, 9.961, 9.202], [1.441, 1.63, 7.372], [7.373, 2.01, 5.856], [2.531, 6.176, 7.386], [7.741, 3.559, 6.307], [5.068, 5.57, 7.666], [2.299, 7.861, 5.445], [6.284, 1.317, 8.127], [2.267, 8.765, 15.165], [1.229, 2.913, 9.676], [8.985, 9.098, 9.91], [6.694, 6.89, 13.141], [3.405, 7.841, 15.926], [8.574, 0.166, 7.398], [3.793, 4.915, 11.169], [7.752, 3.458, 7.963], [4.253, 2.051, 10.34], [6.687, 2.649, 8.916], [6.678, 6.156, 11.728], [7.988, 3.228, 11.518], [7.122, 0.737, 6.871], [2.515, 6.272, 5.768], [0.587, 4.054, 7.391], [0.759, 8.314, 15.628], [5.243, 5.529, 11.376], [3.336, 5.637, 9.774], [2.121, 0.061, 5.468], [1.067, 1.28, 5.803], [10.214, 6.435, 10.963], [4.037, 5.784, 5.291], [10.129, 0.573, 5.468], [1.097, 10.001, 9.594], [3.575, 5.255, 8.22], [0.416, 9.106, 6.893], [7.483, 2.385, 10.261], [7.108, 8.424, 6.472], [0.721, 5.213, 10.682], [5.492, 5.781, 6.105], [1.964, 9.177, 6.342], [2.924, 5.566, 12.379], [5.212, 3.082, 9.431], [1.657, 3.068, 8.108], [7.347, 8.009, 8.031], [0.658, 3.613, 11.012], [9.202, 6.577, 9.707], [6.373, 9.893, 6.312], [9.499, 7.946, 17.658], [1.173, 3.148, 12.484], [10.431, 9.481, 10.606], [0.985, 2.749, 5.094], [1.237, 5.369, 5.22], [3.503, 3.326, 11.147], [6.233, 7.219, 5.839], [6.572, 4.59, 5.779], [0.334, 4.105, 5.791], [6.975, 7.296, 10.572], [7.73, 9.709, 15.619], [2.406, 8.259, 22.086], [0.643, 3.326, 23.901], [4.155, 7.146, 22.373], [5.9, 5.739, 21.887], [3.297, 2.279, 14.459], [4.109, 1.646, 20.31], [7.659, 0.519, 23.838], [5.824, 6.54, 19.273], [4.151, 3.33, 23.899], [0.649, 0.517, 23.844], [4.148, 1.895, 22.374], [8.613, 0.449, 17.756], [0.655, 7.143, 22.379], [5.738, 4.301, 15.963], [7.646, 3.329, 23.897], [8.027, 9.77, 20.033], [9.855, 1.355, 15.246], [3.834, 9.566, 19.734], [7.883, 2.231, 20.274], [9.397, 4.478, 23.474], [9.678, 6.159, 12.473], [4.876, 2.983, 19.036], [2.393, 0.482, 21.889], [9.28, 0.944, 19.628], [2.476, 1.321, 18.101], [3.435, 1.369, 16.16], [2.397, 4.478, 23.474], [2.276, 0.215, 19.793], [5.898, 3.01, 22.079], [9.39, 8.251, 19.653], [4.147, 5.77, 23.84], [0.645, 1.892, 22.372], [4.161, 8.578, 23.901], [6.929, 0.817, 16.682], [6.481, 6.05, 16.362], [5.9, 4.48, 23.468], [7.654, 8.578, 23.899], [5.905, 8.262, 22.078], [5.792, 10.01, 19.822], [5.583, 3.893, 14.108], [9.398, 5.738, 21.893], [1.288, 3.087, 18.567], [0.747, 1.79, 20.206], [9.408, 9.731, 23.47], [9.408, 8.26, 22.086], [3.743, 5.215, 15.649], [9.709, 2.643, 18.322], [5.868, 0.936, 18.4], [0.659, 8.575, 23.906], [9.371, 5.006, 17.205], [10.451, 6.547, 16.567], [9.539, 3.168, 16.282], [7.65, 1.894, 22.368], [5.908, 9.728, 23.469], [6.264, 4.459, 19.078], [0.327, 9.888, 19.346], [5.902, 0.486, 21.887], [7.646, 5.771, 23.846], [7.654, 7.145, 22.373], [4.151, 0.519, 23.842], [2.396, 3.006, 22.089], [9.403, 0.485, 21.883], [2.391, 5.734, 21.891], [4.626, 2.914, 17.046], [4.238, 6.895, 20.359], [0.505, 4.632, 19.54], [3.417, 8.976, 10.254], [0.649, 5.767, 23.851], [2.406, 9.728, 23.474], [7.897, 6.772, 20.05], [9.397, 3.013, 22.081], [9.411, 4.04, 14.311], [0.798, 5.709, 14.663], [9.945, 1.71, 13.106], [9.858, 9.92, 16.335], [2.522, 8.673, 13.594], [3.112, 3.936, 19.14], [7.746, 2.271, 12.805], [7.066, 7.608, 15.099], [0.542, 7.285, 20.262], [2.325, 6.018, 19.635], [8.832, 4.417, 19.732], [7.374, 2.752, 16.256], [6.107, 8.423, 18.712], [1.113, 3.259, 16.521], [5.243, 0.698, 15.476], [9.036, 6.681, 14.954], [5.491, 1.885, 13.491], [2.402, 4.228, 14.139], [4.257, 6.254, 17.97], [2.724, 7.741, 11.77]]}, "structure_after_r2SCAN": {"cell_angstrom": [10.5, 10.5, 29.0], "elements": "Si O Si O O O O O O Si O O Si O O O Si O O O Si O O O Si O O O O O Si O Si Si Si Si Si Si O O O O O Si Si O O O Si O O Si O Si Si O O Si O Si O O O O Si O O O O O Si O O O O Hf O O O O Hf O O Hf O Hf Hf O O O O O Hf O Hf O Hf O Hf Hf Hf O Hf O Hf O Hf O Hf O O Hf O O Hf O Hf O O O O O O Hf Hf Hf Hf O O O O Hf O O O O O O O O O Hf O O O O Ho Gd O O O Ho O Ho Ho O O O O O Gd Gd O Gd", "tags": "11010110011110111000000011111010111100011100100100101001100110111001000112222112122212121111211211121212221122211211221112111221122222221111221211111111111111111111", "positions_angstrom": [[9.945, 5.629, 13.797], [2.177, 6.301, 16.932], [9.562, 9.841, 6.381], [0.643, 7.892, 10.936], [8.583, 8.67, 5.773], [9.684, 3.251, 11.163], [2.601, 10.21, 15.69], [3.155, 3.699, 7.936], [9.185, 4.072, 5.676], [3.687, 6.449, 16.293], [5.142, 1.175, 11.312], [10.339, 10.373, 11.83], [8.152, 7.793, 9.455], [2.905, 9.26, 7.669], [3.375, 1.055, 9.348], [7.586, 4.769, 11.57], [2.783, 9.996, 9.168], [1.441, 1.63, 7.372], [7.373, 2.01, 5.856], [2.531, 6.176, 7.386], [7.741, 3.559, 6.307], [5.068, 5.57, 7.666], [2.299, 7.861, 5.445], [6.284, 1.317, 8.127], [2.582, 8.812, 14.847], [1.3, 2.892, 9.67], [9.077, 9.099, 9.83], [6.846, 6.892, 13.201], [3.752, 7.812, 15.411], [8.574, 0.166, 7.398], [3.905, 4.9, 11.198], [7.752, 3.458, 7.963], [4.325, 2.039, 10.267], [6.708, 2.649, 8.916], [6.772, 6.187, 11.773], [8.093, 3.251, 11.485], [7.122, 0.737, 6.871], [2.515, 6.272, 5.768], [0.587, 4.054, 7.391], [1.085, 8.28, 15.21], [5.278, 5.704, 11.395], [3.405, 5.59, 9.786], [2.121, 0.061, 5.468], [1.067, 1.28, 5.803], [10.312, 6.452, 10.808], [4.037, 5.784, 5.291], [10.129, 0.573, 5.468], [1.166, 10.045, 9.547], [3.575, 5.255, 8.22], [0.416, 9.106, 6.893], [7.522, 2.407, 10.251], [7.108, 8.424, 6.472], [0.839, 5.235, 10.581], [5.492, 5.781, 6.105], [1.964, 9.177, 6.342], [2.993, 5.501, 12.382], [5.238, 3.128, 9.37], [1.657, 3.068, 8.108], [7.347, 8.009, 8.031], [0.747, 3.651, 10.972], [9.292, 6.584, 9.555], [6.373, 9.893, 6.312], [9.958, 8.045, 17.34], [1.271, 3.12, 12.405], [10.52, 9.464, 10.536], [0.985, 2.749, 5.094], [1.237, 5.369, 5.22], [3.681, 3.293, 11.194], [6.233, 7.219, 5.839], [6.572, 4.59, 5.779], [0.334, 4.105, 5.791], [7.132, 7.314, 10.618], [8.312, 9.763, 15.374], [2.984, 8.368, 21.666], [1.221, 3.435, 23.481], [4.733, 7.254, 21.952], [6.479, 5.848, 21.467], [3.627, 2.096, 14.296], [4.55, 1.77, 19.922], [8.238, 0.628, 23.418], [6.354, 6.618, 18.623], [4.729, 3.439, 23.479], [1.228, 0.626, 23.424], [4.727, 2.003, 21.954], [9.054, 0.612, 17.476], [1.233, 7.252, 21.959], [6.161, 4.322, 15.697], [8.225, 3.437, 23.477], [8.564, 9.85, 19.676], [10.278, 1.485, 15.052], [4.388, 9.689, 19.312], [8.419, 2.346, 19.892], [9.976, 4.587, 23.054], [9.706, 6.18, 12.285], [5.342, 3.024, 18.624], [2.972, 0.591, 21.469], [9.815, 1.065, 19.298], [2.973, 1.459, 17.753], [3.949, 1.196, 15.946], [2.975, 4.586, 23.054], [2.833, 0.322, 19.425], [6.477, 3.119, 21.659], [9.926, 8.346, 19.312], [4.726, 5.878, 23.42], [1.223, 2.001, 21.952], [4.74, 8.687, 23.481], [7.432, 0.808, 16.37], [6.786, 6.132, 16.334], [6.478, 4.588, 23.048], [8.233, 8.687, 23.479], [6.484, 8.371, 21.657], [6.373, 10.003, 19.429], [5.927, 3.823, 13.887], [9.976, 5.847, 21.473], [1.799, 3.219, 18.197], [1.315, 1.885, 19.825], [9.986, 9.84, 23.05], [9.987, 8.369, 21.666], [4.148, 5.172, 15.41], [10.247, 2.737, 18.024], [6.341, 0.981, 18.075], [1.238, 8.684, 23.486], [9.73, 5.085, 17.04], [10.797, 6.597, 16.267], [9.858, 3.245, 16.066], [8.229, 2.003, 21.948], [6.486, 9.836, 23.049], [6.629, 4.528, 18.599], [0.829, 10.026, 18.828], [6.481, 0.594, 21.467], [8.224, 5.88, 23.426], [8.233, 7.254, 21.953], [4.73, 0.628, 23.422], [2.974, 3.115, 21.669], [9.982, 0.594, 21.462], [2.97, 5.843, 21.471], [5.086, 2.871, 16.638], [4.905, 6.989, 19.925], [1.073, 4.74, 19.209], [3.531, 9.001, 10.16], [1.227, 5.876, 23.431], [2.985, 9.837, 23.054], [8.438, 6.867, 19.605], [9.975, 3.122, 21.661], [9.528, 4.104, 14.147], [0.97, 5.725, 14.37], [10.097, 1.673, 12.957], [10.533, 10.059, 16.243], [2.835, 8.997, 13.287], [3.626, 4.062, 18.659], [7.953, 2.21, 12.722], [7.391, 7.739, 15.074], [1.125, 7.419, 19.846], [2.919, 6.143, 19.247], [9.438, 4.588, 19.405], [7.774, 2.791, 16.004], [6.683, 8.548, 18.143], [1.471, 3.476, 16.169], [5.684, 0.498, 15.234], [9.248, 6.717, 14.795], [5.733, 1.768, 13.276], [2.555, 4.063, 14.159], [4.552, 6.544, 17.619], [2.899, 7.694, 11.657]]}, "notes_on_the_results": {"known_limit": "Where our DFT code holds a lanthanide's 4f shell in the core, it uses pslibrary's PAW files with an added f projector. That projector was set by agreement with VASP, so a repeat in VASP isn't wholly independent. "}, "run_times": ["melt and quench of 2 cells with the learned potential PET-MAD, 64 runs (164 atoms): 2,110 to 5,670 s each on 4 vCPUs (AMD EPYC, Intel Xeon).", "r²SCAN relaxation in VASP, 128 runs (164 atoms): 1,532 to 10,243 s each on 16 vCPUs (AMD EPYC, Intel Xeon).", "HSE06 single point in VASP, 4 runs (164 atoms): 1,679 to 2,540 s each on 16 vCPUs (AMD EPYC, Intel Xeon)."]}